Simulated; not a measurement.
{"title": "The binding of Cu–N pairs in Ru", "host": {"structure": "hexagonal close-packed", "space_group": "P6_3/mmc (194)", "sites_in_the_supercell": 96, "its_shortest_side_Å": 10.8}, "method": "Plane-wave PAW DFT in VASP 6.6.1, at 0 K and with no zero-point energy, in one periodic supercell of the ideal crystal. The learned potential PET-MAD proposed starts, and r²SCAN relaxed them. PBEsol and RPBE are single points on those structures, scaled to each one's own volume, and might themselves prefer others. All three share r²SCAN's corrections for a denser k-mesh and for elastic images. Relaxations were at a fixed lattice, at 420 eV on a 3×3×2 shifted mesh. The pairs' began shaken, and any symmetry that they nearly ended with was then made exact. The guests' values are from final single points at 500 eV, on a 4×4×4 shifted mesh, with Gaussian smearing of 0.2 eV extrapolated to none. The denser mesh is 6×6×6 shifted, with r²SCAN's density held, so VASP warns of its stress and forces, which aren't used. The ratios of the host's axes are r²SCAN's in our DFT code, another code. The potential relaxed 35 placings of the pair, and r²SCAN 3 of those: the nearest few, and the potential's lowest. So a lower form, or a bound one further apart, can have been missed. Sites are compared without the correction for images, with a replaced atom going to the bulk. No run with a guest had spin.", "definitions": "A binding energy is the total energy of the two lone guests' cells, less that of the pair's cell and the perfect one, so it's positive where they attract. It's corrected for each cell's elastic energy with its periodic images, by point dipoles in an anisotropic continuum, from r²SCAN's stresses and stiffness in all three methods. Each guest is on the site that r²SCAN found lowest for it alone, of those listed as tried, and may shift in a pair. Only the lowest place of each sort is given, and another, such as a second kind of void, can lie within 0.03 eV. The host lacks only the atoms that the guests replace. No further vacancy, antisite or third guest takes part, and nothing precipitates, though any of those may lie far lower. Spins are collinear, with no spin–orbit coupling. A relaxation volume is that by which the free crystal would swell, and a moment is that in the atom's own sphere. A guest's neighbours are the host's atoms up to 0.35 Å beyond its nearest. A lone guest's offset of under 0.1 Å from its site may only be left from a shaken start.", "lab_check": "Pairs of a substitutional and an interstitial guest missed our mark against measurements. For O with Ti, V and Ta in Nb, r²SCAN binds too weakly by 0.19, 0.14 and 0.24 eV (27, 25 and 80%), so its mean error is 37% of their mean binding, where the mark was 30%. The signs and the order are right. Those measurements (Lauf and Altstetter, Acta Metall. 27, 1979) rest on a model of trapping in alloys of a few per cent. No other host, and no interstitial but O, was checked.", "known_errors": "The cell's size is probably the largest error. Going from 108 to 256 atoms moved r²SCAN's binding energy of the closest pair by 0.004 eV (2%) for Al–Al in Cu and 0.005 (10%) for Cu–Cu in Al, but by 0.08 (48%) for Ti–O in Al, whose greatest fell by 0.06 (60%). So one of under about 0.1 eV may be the cell's, even where the methods agree. Relaxing at the coarser settings can leave 0.02 eV, which is 20% of a weak binding of 0.1 eV. In five cases, denser meshes moved r²SCAN's by up to 0.024 eV (at most 14% of a case's largest), and the other two methods', with the shared correction, by up to 0.04 (at most 42%). In two, a higher cutoff with harder datasets moved them by up to 0.008 eV (5%). Those tests moved a lone guest's relaxation volume by up to 1.3 Å³ (20%). A harder search with the same potential, from another seed, found no lower pair in 6 of 6 cases. All these tests were in Al or Cu, but for one of the self-consistent mesh in Mo. Halving the smearing moves a binding energy by 0.005 eV on average (5% of a weak one), and by up to 0.025. No second code has repeated these values.", "host's_volume_per_atom_Å³": {"r²SCAN": 13.56, "PBEsol": 13.33, "RPBE": 13.97}, "lone_guests_in_r²SCAN": {"Cu": {"site": "in place of Ru", "neighbours_Å": "6 Ru at 2.65, 6 Ru at 2.71", "off_its_site_Å": 0.0, "Bader_charge": 0.06, "relaxation_volume_Å³": -1.2, "principal_elastic_dipoles_eV": [-2.9, -2.9, -1.6]}, "N": {"site": "between the sites", "other_sites_tried_eV_above_it": {"off-centre in a vacancy of Ru": 1.57}, "neighbours_Å": "6 Ru at 2.01", "Bader_charge": -1.09, "relaxation_volume_Å³": 8.1, "principal_elastic_dipoles_eV": [17.0, 17.0, 17.0]}}, "pairs": [{"distance_Å": 2.02, "binding_energy_eV": {"r²SCAN": 0.326, "PBEsol": 0.297, "RPBE": 0.266}, "of_which_the_corrections_eV": {"for_images": -0.014, "to_the_densest_mesh": -0.034}, "r²SCAN": {"shared_neighbours": 2, "change_in_relaxation_volume_Å³": -0.5, "host's_largest_move_Å": 0.11, "Cu": {"neighbours_Å": "1 Ru at 2.55, 2 Ru at 2.62, 2 Ru at 2.65, 1 Ru at 2.66, 2 Ru at 2.75, 2 Ru at 2.79", "off_its_site_Å": 0.14, "Bader_charge": 0.22}, "N": {"neighbours_Å": "5 Ru at 2.00", "Bader_charge": -1.09}}}, {"distance_Å": 3.32, "binding_energy_eV": {"r²SCAN": 0.202, "PBEsol": 0.194, "RPBE": 0.18}, "of_which_the_corrections_eV": {"for_images": -0.011, "to_the_densest_mesh": -0.028}, "r²SCAN": {"shared_neighbours": 3, "change_in_relaxation_volume_Å³": -0.2, "host's_largest_move_Å": 0.13, "Cu": {"neighbours_Å": "2 Ru at 2.63, 1 Ru at 2.64, 3 Ru at 2.67, 2 Ru at 2.68, 2 Ru at 2.72, 2 Ru at 2.74", "off_its_site_Å": 0.04, "Bader_charge": 0.06}, "N": {"neighbours_Å": "3 Ru at 2.00, 3 Ru at 2.02", "Bader_charge": -1.09}}}, {"distance_Å": 4.46, "binding_energy_eV": {"r²SCAN": 0.048, "PBEsol": 0.041, "RPBE": 0.029}, "of_which_the_corrections_eV": {"for_images": -0.011, "to_the_densest_mesh": -0.027}, "r²SCAN": {"shared_neighbours": 1, "change_in_relaxation_volume_Å³": -0.3, "host's_largest_move_Å": 0.14, "Cu": {"neighbours_Å": "1 Ru at 2.57, 2 Ru at 2.62, 1 Ru at 2.64, 2 Ru at 2.68, 2 Ru at 2.69, 2 Ru at 2.71, 2 Ru at 2.74", "off_its_site_Å": 0.06, "Bader_charge": 0.06}, "N": {"neighbours_Å": "1 Ru at 1.96, 2 Ru at 2.00, 2 Ru at 2.01, 1 Ru at 2.07", "Bader_charge": -1.08}}}], "greatest_binding_energy_of_these_eV": {"r²SCAN": 0.326, "PBEsol": 0.297, "RPBE": 0.266}, "the_methods'_agreement": {"the_closest_form": "attracts in r²SCAN, PBEsol and RPBE", "each_method's_lowest_form": "attracts in r²SCAN, PBEsol and RPBE", "methods_that_prefer_another_form_than_r²SCAN's_by_over_0.02_eV": "none"}, "pairing_constant": {"about": "The number of pairs over the product of the lone guests' numbers, all three counted per host atom, in a dilute solution at equilibrium. It's summed over the listed forms that bind, each by its number of orientations, and has no vibrational or magnetic entropy, so it's good only to an order of magnitude at best. It's less sure where a lone guest rattles on its site, as F does in Cu, whose 24 orientations could as well count as one. The guests may not move fast enough to reach it.", "log10_at_100_°C": {"r²SCAN": 5.2, "PBEsol": 4.8, "RPBE": 4.4}, "log10_at_400_°C": {"r²SCAN": 3.3, "PBEsol": 3.1, "RPBE": 2.9}}, "atoms_near_r²SCAN's_lowest_pair_Å": "Cu 0.00 0.00 0.00; N 0.00 -1.67 -1.12; Ru 1.44 -0.85 -2.23; Ru -1.44 -0.85 -2.23; Ru 0.00 -3.35 -2.21; Ru 1.45 -2.52 -0.03; Ru -1.45 -2.52 -0.03; Ru 0.00 1.44 2.11; Ru -1.36 2.23 -0.06; Ru 1.36 2.23 -0.06; Ru 1.35 -0.90 2.10; Ru -1.35 -0.90 2.10; Ru 0.00 1.46 -2.22; Ru 2.75 -0.10 -0.04; Ru -2.75 -0.10 -0.04; Ru 0.00 -4.86 -0.04; Ru 2.74 -3.28 -2.23; Ru -2.74 -3.28 -2.23", "doubts": ["Some of these results are doubtful; see the notes after them."], "notes_on_the_results": {"doubts": ["At 4.46 Å, the correction to the densest mesh is over half the size of r²SCAN's binding energy, and a denser one could change it again. The methods share that correction, so their agreement doesn't test it."]}, "run_times": ["a reference's energy against its size, by r²SCAN in VASP (2 atoms): 155 s on 32 vCPUs (AMD EPYC).", "a reference's energy against its size, by PBEsol in VASP (2 atoms): 89 s on 32 vCPUs (AMD EPYC).", "a reference's energy against its size, by RPBE in VASP (2 atoms): 108 s on 32 vCPUs (AMD EPYC).", "a relaxation by r²SCAN at the quick settings, in VASP, 10 runs (96 to 97 atoms): 1,445 to 8,416 s each on 32 vCPUs (AMD EPYC, Intel Xeon).", "the strained host, for its stiffness, by r²SCAN in VASP, 6 runs (2 atoms): 556 to 1,048 s each on 32 vCPUs (AMD EPYC).", "tests of the perfect cell for a distortion and a moment, by r²SCAN in VASP (96 atoms): 9,716 s on 32 vCPUs (AMD EPYC).", "a single point by r²SCAN at the final settings, and on a denser mesh with its density held, in VASP, 8 runs (96 to 97 atoms): 3,997 to 14,899 s each on 32 vCPUs (AMD EPYC, Intel Xeon).", "a search with the learned potential PET-MAD, 6 runs: 22 to 183 s each on 8 vCPUs (AMD EPYC, Intel Xeon).", "a single point by PBEsol at the final settings, in VASP, 6 runs (96 to 97 atoms): 826 to 2,444 s each on 32 vCPUs (AMD EPYC, Intel Xeon).", "a single point by RPBE at the final settings, in VASP, 6 runs (96 to 97 atoms): 623 to 5,707 s each on 32 vCPUs (AMD EPYC, Intel Xeon)."]}